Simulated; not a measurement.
{"material": "amorphous SiO₂/largely crystalline HfO₂ with an oxide layer of 50% La and 50% Li", "family": "dipole layers between amorphous silica and largely crystalline hafnia", "design": {"dopant": "La", "codopant": "Li", "share": 50}, "added_cations_1e14_per_cm2": {"La": 3.63, "Li": 3.63}, "method": "Learned potentials made this structure. NEP89 quenched the two films, and PET-MAD relaxed them, and then, with every mass set to 25 u, melted the middle of the stack at 5000 K, held it at 3200 K for 4.5 ps, cooled it to 1400 K in 9 ps and then to 100 K, and relaxed it. r²SCAN at 500 eV (PAW, Γ point, dipole correction) then relaxed it for up to 12 steps, towards 0.12 eV/Å. Atoms tagged 0 stayed where the potentials put them, and those tagged 2 moved as one body. The undoped stacks' and crystalline oxides' values were calculated beforehand in the DFT code, with the same PAW files. A threshold shift is the vacuum step of a blank, which is the same stack with a layer of HfO₂, less this stack's.", "check_against_measurements": "This method missed its check: for six elements, differences between mean shifts were 0.32 V off, where 0.25 was allowed and predicting no change gives 0.44. That supports a large change's direction, and not its size. The other quantities are unchecked. No measured shift was compared for Li.", "limits": "There is no silicon channel, gate metal or fixed charge, and the layer was put at the interface by hand. The potentials have no explicit long-range electrostatics. PET-MAD's energies favour large dipoles more than r²SCAN's do, so it probably exaggerates differences between layers. The slab's free faces can set its gap. The melt's height is fixed by an assumed volume for each oxide, which the added thickness mostly repeats.", "note": "This is one small glass. Its step scatters from glass to glass by 0.6 to 1.2 V, depending on the layer, so only the mean of many is a prediction. A state's shares are as the DFT code divides it among the atoms, and another division would give other shares.", "zero_of_the_shifts": "The blank only adds HfO₂ to HfO₂, which should shift nothing, yet its vacuum step lies 0.26 ± 0.05 V from that of the stack with no layer, for an unknown cause. So the zero of these shifts is unsure by about that much, and those from the blank were mostly more negative than the measured ones.", "threshold_shift_of_all_cells_V": {"mean": -0.989, "standard_error": 0.079, "cells": 128, "mean_from_the_stack_with_no_layer": -0.724}, "r2SCAN": {"vacuum_step_hafnia_less_silica_eV": -1.739, "slab_gap_eV": 4.204, "highest_filled_state_shares": {"Si": 0.02, "O": 0.92, "Hf": 0.0, "La": 0.02, "Li": 0.03}, "lowest_empty_state_shares": {"Si": 0.0, "O": 0.34, "Hf": 0.37, "La": 0.28, "Li": 0.01}, "threshold_shift_V": 0.26, "largest_force_left_eV_per_angstrom": 0.101, "dopants": {"La": {"effective_coordination_number": 4.56, "oxygen_bond_angstrom": 2.382, "share_of_its_oxygens_on_Si": 0.68, "share_of_its_oxygens_on_Hf": 0.42}, "Li": {"effective_coordination_number": 2.91, "oxygen_bond_angstrom": 1.978, "share_of_its_oxygens_on_Si": 0.8, "share_of_its_oxygens_on_Hf": 0.2}}, "Si_O_Si_bridges": 40, "oxygens_on_one_Si": 16, "O_O_bonds": 0}, "structure_from_the_learned_potentials": {"cell_angstrom": [10.5, 10.5, 28.0], "elements": "Si O Si O O O O O O Si O O Si O O O Si O O O Si O O O Si O O O O O Si O Si Si Si Si Si Si O O O O O Si Si O O O Si O O Si O Si Si O O Si O Si O O O O Si O O O O O Si O O Hf O O O O O O O O Hf Hf O Hf O O Hf O O O O O O O O O Hf Hf Hf Hf Hf Hf Hf O Hf O O O O O Hf Hf Hf Hf O O O Hf O O O Hf O O O Hf O O O O O Hf Hf O O O O Hf O Hf O O La Li Li O O La Li O O La O La O O Li O", "tags": "0010100110000100011111110000010100001110001101101101011001100100011011102112212211121121212121122212121112211112112122112222112222121221121212211111111111111111", "positions_angstrom": [[4.132, 8.754, 5.761], [2.688, 8.373, 5.059], [7.216, 6.738, 13.757], [7.721, 10.191, 6.122], [8.505, 7.506, 14.396], [3.812, 10.216, 6.369], [1.936, 1.716, 5.88], [4.133, 2.773, 10.041], [3.932, 9.373, 14.616], [5.612, 3.394, 6.473], [0.353, 2.418, 7.969], [10.269, 0.332, 6.476], [8.254, 7.881, 8.297], [10.161, 5.2, 11.513], [8.756, 3.938, 7.732], [3.432, 5.638, 8.179], [9.342, 2.672, 8.563], [7.976, 3.57, 17.271], [4.16, 0.015, 9.975], [6.132, 4.566, 10.439], [4.303, 8.995, 10.496], [6.432, 1.93, 10.584], [3.503, 4.376, 14.162], [1.471, 6.239, 9.816], [0.407, 1.832, 6.431], [3.043, 1.366, 8.149], [9.001, 9.326, 8.279], [4.945, 4.82, 6.05], [0.233, 7.231, 5.381], [7.12, 7.006, 12.139], [9.237, 6.753, 5.819], [3.485, 7.927, 9.608], [8.638, 3.799, 6.105], [2.546, 6.866, 8.804], [3.883, 5.871, 6.624], [1.753, 7.31, 5.907], [0.937, 6.147, 11.375], [8.141, 1.312, 14.412], [3.744, 8.935, 12.026], [9.83, 2.774, 5.604], [2.514, 5.866, 5.729], [5.71, 3.415, 8.077], [1.553, 2.977, 12.787], [1.584, 1.438, 12.23], [7.04, 8.724, 5.903], [5.701, 7.051, 14.265], [0.096, 0.857, 12.238], [8.46, 1.379, 8.085], [5.69, 3.208, 9.726], [9.248, 2.881, 10.126], [4.424, 7.41, 6.649], [7.334, 8.18, 11.015], [5.634, 8.903, 5.099], [6.125, 1.752, 12.227], [2.041, 4.403, 13.521], [9.16, 6.843, 7.442], [8.917, 5.226, 5.392], [3.352, 1.394, 9.712], [8.017, 7.33, 9.776], [3.354, 1.25, 6.58], [6.888, 8.104, 7.425], [2.215, 5.429, 12.228], [7.098, 3.296, 5.808], [4.581, 2.198, 6.069], [8.854, 0.055, 7.235], [2.059, 1.426, 10.675], [5.869, 8.616, 10.489], [1.863, 7.658, 7.526], [5.396, 3.037, 12.783], [0.748, 7.624, 11.953], [3.928, 10.089, 13.175], [8.114, 7.74, 5.156], [9.056, 1.64, 22.886], [8.457, 8.854, 15.982], [5.19, 5.174, 19.164], [6.248, 1.637, 22.937], [9.057, 5.142, 22.884], [8.009, 8.615, 19.316], [1.318, 3.388, 21.125], [3.813, 8.638, 22.888], [4.692, 8.724, 17.905], [7.358, 5.138, 13.908], [6.589, 5.187, 17.735], [10.352, 10.386, 22.513], [6.541, 9.11, 15.865], [4.955, 8.144, 15.848], [3.808, 1.644, 22.882], [7.656, 1.596, 12.847], [7.685, 1.639, 21.414], [8.284, 9.35, 11.508], [3.849, 6.888, 20.928], [2.718, 3.544, 17.141], [9.063, 8.64, 22.887], [2.582, 0.554, 13.185], [9.437, 2.208, 14.851], [3.805, 5.142, 22.888], [6.246, 5.138, 22.938], [3.842, 3.395, 20.928], [6.812, 1.778, 17.343], [5.102, 6.889, 22.513], [3.998, 6.89, 18.714], [2.436, 5.14, 21.412], [9.376, 3.385, 18.787], [9.213, 6.904, 18.788], [1.373, 5.167, 17.609], [6.568, 3.389, 21.124], [10.354, 6.889, 22.509], [6.882, 1.666, 15.374], [2.331, 10.301, 17.262], [7.895, 1.72, 19.237], [2.613, 8.542, 19.293], [9.094, 3.388, 20.93], [3.972, 3.328, 18.731], [1.294, 8.505, 17.352], [7.684, 5.139, 21.413], [3.69, 10.356, 18.758], [9.096, 10.387, 20.929], [0.998, 5.139, 22.935], [8.172, 0.073, 17.206], [9.151, 10.382, 18.911], [0.997, 1.638, 22.941], [6.254, 8.64, 22.939], [6.571, 10.388, 21.121], [5.097, 3.389, 22.511], [0.057, 3.703, 17.049], [7.963, 6.768, 17.166], [6.572, 6.89, 21.127], [5.104, 10.387, 22.512], [1.321, 10.389, 21.125], [3.847, 10.386, 20.93], [7.948, 5.182, 19.291], [9.097, 6.89, 20.927], [5.463, 3.487, 17.238], [2.44, 8.64, 21.413], [2.434, 1.639, 21.414], [2.776, 1.698, 19.289], [10.481, 5.119, 19.118], [1.324, 6.891, 21.119], [2.683, 5.138, 19.199], [10.348, 3.388, 22.514], [5.148, 6.376, 16.952], [7.689, 8.639, 21.414], [1.004, 8.637, 22.936], [10.424, 8.779, 18.754], [9.251, 4.541, 15.122], [8.508, 4.843, 10.531], [8.694, 1.245, 11.12], [8.544, 10.242, 14.478], [0.095, 6.739, 17.173], [1.052, 1.672, 16.498], [4.15, 3.989, 15.815], [0.938, 4.779, 14.631], [0.056, 9.262, 15.96], [4.998, 5.133, 12.428], [5.252, 0.432, 12.698], [10.111, 9.195, 12.933], [10.372, 1.522, 18.462], [5.119, 1.225, 18.282], [0.018, 3.431, 11.321], [2.617, 6.902, 17.16]]}, "structure_after_r2SCAN": {"cell_angstrom": [10.5, 10.5, 28.0], "elements": "Si O Si O O O O O O Si O O Si O O O Si O O O Si O O O Si O O O O O Si O Si Si Si Si Si Si O O O O O Si Si O O O Si O O Si O Si Si O O Si O Si O O O O Si O O O O O Si O O Hf O O O O O O O O Hf Hf O Hf O O Hf O O O O O O O O O Hf Hf Hf Hf Hf Hf Hf O Hf O O O O O Hf Hf Hf Hf O O O Hf O O O Hf O O O Hf O O O O O Hf Hf O O O O Hf O Hf O O La Li Li O O La Li O O La O La O O Li O", "tags": "0010100110000100011111110000010100001110001101101101011001100100011011102112212211121121212121122212121112211112112122112222112222121221121212211111111111111111", "positions_angstrom": [[4.132, 8.754, 5.761], [2.688, 8.373, 5.059], [7.037, 6.884, 13.68], [7.721, 10.191, 6.122], [8.351, 7.624, 14.291], [3.812, 10.216, 6.369], [1.936, 1.716, 5.88], [4.092, 2.862, 10.022], [3.777, 9.566, 14.578], [5.612, 3.394, 6.473], [0.353, 2.418, 7.969], [10.269, 0.332, 6.476], [8.254, 7.881, 8.297], [10.056, 5.294, 11.492], [8.756, 3.938, 7.732], [3.432, 5.638, 8.179], [9.342, 2.672, 8.563], [7.847, 3.764, 17.09], [3.966, 0.092, 10.084], [6.172, 4.562, 10.414], [4.247, 9.055, 10.486], [6.362, 1.909, 10.51], [3.432, 4.406, 14.066], [1.434, 6.236, 9.776], [0.407, 1.832, 6.431], [3.043, 1.366, 8.149], [9.001, 9.326, 8.279], [4.945, 4.82, 6.05], [0.233, 7.231, 5.381], [6.939, 7.102, 12.063], [9.237, 6.753, 5.819], [3.466, 7.935, 9.622], [8.638, 3.799, 6.105], [2.546, 6.866, 8.804], [3.883, 5.871, 6.624], [1.753, 7.31, 5.907], [0.861, 6.208, 11.318], [8.06, 1.43, 14.3], [3.757, 8.933, 12.038], [9.83, 2.774, 5.604], [2.514, 5.866, 5.729], [5.71, 3.415, 8.077], [1.39, 3.04, 12.849], [1.496, 1.544, 12.16], [7.04, 8.724, 5.903], [5.542, 7.235, 14.181], [0.04, 0.902, 12.202], [8.46, 1.379, 8.085], [5.671, 3.218, 9.704], [9.217, 2.896, 10.122], [4.424, 7.41, 6.649], [7.258, 8.27, 10.955], [5.634, 8.903, 5.099], [6.083, 1.784, 12.15], [1.952, 4.485, 13.49], [9.16, 6.843, 7.442], [8.917, 5.226, 5.392], [3.262, 1.504, 9.715], [7.961, 7.353, 9.773], [3.354, 1.25, 6.58], [6.888, 8.104, 7.425], [2.115, 5.459, 12.171], [7.098, 3.296, 5.808], [4.581, 2.198, 6.069], [8.854, 0.055, 7.235], [1.92, 1.685, 10.598], [5.832, 8.777, 10.38], [1.863, 7.658, 7.526], [5.335, 3.063, 12.696], [0.728, 7.693, 11.874], [3.891, 10.175, 13.096], [8.114, 7.74, 5.156], [8.912, 1.852, 22.704], [8.336, 9.002, 15.872], [5.061, 5.364, 19.029], [6.103, 1.85, 22.755], [8.913, 5.355, 22.702], [7.884, 8.828, 19.142], [1.173, 3.601, 20.943], [3.668, 8.851, 22.706], [4.539, 8.938, 17.771], [7.16, 5.282, 13.873], [6.448, 5.376, 17.589], [10.207, 10.599, 22.331], [6.438, 9.283, 15.763], [4.837, 8.334, 15.748], [3.663, 1.857, 22.7], [7.628, 1.712, 12.732], [7.54, 1.852, 21.232], [8.24, 9.397, 11.478], [3.704, 7.1, 20.746], [2.594, 3.711, 16.962], [8.919, 8.853, 22.705], [2.588, 0.674, 12.992], [9.35, 2.338, 14.746], [3.66, 5.355, 22.706], [6.102, 5.35, 22.756], [3.698, 3.608, 20.746], [6.677, 1.964, 17.181], [4.957, 7.101, 22.331], [3.85, 7.084, 18.552], [2.292, 5.352, 21.23], [9.247, 3.6, 18.606], [9.098, 7.102, 18.604], [1.254, 5.363, 17.375], [6.423, 3.602, 20.942], [10.21, 7.101, 22.327], [6.784, 1.836, 15.221], [2.144, 10.523, 17.078], [7.733, 1.92, 19.058], [2.442, 8.742, 19.11], [8.949, 3.6, 20.748], [3.827, 3.525, 18.56], [1.173, 8.69, 17.05], [7.54, 5.352, 21.231], [3.509, 10.559, 18.577], [8.952, 10.6, 20.747], [0.853, 5.352, 22.753], [8.099, 0.284, 17.013], [9.019, 10.609, 18.737], [0.853, 1.85, 22.759], [6.109, 8.853, 22.757], [6.426, 10.6, 20.939], [4.952, 3.602, 22.329], [-0.091, 3.906, 16.882], [7.839, 6.96, 17.016], [6.428, 7.103, 20.945], [4.96, 10.6, 22.33], [1.176, 10.602, 20.943], [3.703, 10.598, 20.748], [7.822, 5.385, 19.12], [8.953, 7.103, 20.745], [5.341, 3.669, 17.101], [2.295, 8.853, 21.232], [2.289, 1.852, 21.232], [2.634, 1.91, 19.126], [10.363, 5.327, 18.922], [1.179, 7.103, 20.937], [2.542, 5.352, 18.996], [10.203, 3.6, 22.332], [5.033, 6.589, 16.853], [7.545, 8.852, 21.233], [0.86, 8.85, 22.754], [10.244, 9.024, 18.389], [9.124, 4.699, 14.945], [8.381, 4.897, 10.471], [8.731, 1.256, 11.107], [8.42, 10.362, 14.361], [-0.034, 6.922, 16.978], [0.889, 1.892, 16.275], [4.069, 3.934, 15.666], [0.901, 4.95, 14.626], [-0.001, 9.33, 15.582], [4.915, 5.152, 12.325], [5.262, 0.456, 12.672], [10.078, 9.234, 12.916], [10.227, 1.75, 18.317], [4.954, 1.396, 18.069], [-0.057, 3.535, 11.287], [2.508, 7.104, 16.938]]}, "run_times": ["melt and quench of 2 cells with the learned potential PET-MAD, 64 runs (160 atoms): 3,018 to 5,734 s each on 4 vCPUs (AMD EPYC, Intel Xeon).", "r²SCAN relaxation, 128 runs (160 atoms): 147 to 932 s each on 16 vCPUs (AMD EPYC, Intel Xeon).", "HSE06 single point, 4 runs (160 atoms): 391 to 880 s each on 16 vCPUs (AMD EPYC, Intel Xeon)."]}